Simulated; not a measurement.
{"series": "Wet etching by HF, with 2 further water molecules: Si(SiH₃)–SiH₃, with H or OH on the centre", "what_changes": "the number of OH groups on the centre", "about": "These values are gathered from the members' own records, and the series may have further members that aren't given here. A pair of members is compared in the methods that have both. The methods disagree on it if two put it in opposite orders, each by more than any stated margin, and it's otherwise too close to tell if one is within that margin. Signs are counted likewise. A percentage is null where the mean size is within the margin. Agreement between methods doesn't show that they're right.", "quantities": [{"quantity": "the free-energy barrier at 25 °C, in kJ/mol, as the largest rise from the separate reactants, their complex or an intermediate", "methods_and_checks": ["Each cluster is a free molecule, whose name gives the bond that breaks after a dash, or as atoms 1 and 2 of its SMILES, and one step's rate isn't a film's etch rate. The functionals' values are def2-TZVPD single points by PySCF 2.15.1, in SMD water unless another continuum is named, on B3LYP-D4's structures, which a learned potential proposed, and with B3LYP-D4's vibrations. Any CCSD(T) is Psi4 1.11's DLPNO, with MP2's correction to the basis limit and ωB97M-V's solvation. The separate reactants are the cluster alone, and the etchant with its waters, each at 1 mol/L but for water, which is pure. Every method's barrier is along the path whose top is the lowest found by ωB97M-V, though it may start from a minimum beside that path, and every method's highest free energy is on that same path, which needn't be the lowest by the other methods. These calculations missed their check against measurements. ωB97M-V's barriers are 13 kJ/mol (17%) off on average for molecules in water, and order 49 of 53 clearly different pairs rightly, but its differences are about as far off as the measured ones are large. Against films' etch rates it's 27 kJ/mol (30%) off for Si, Ge and their compounds, and 44 (54%) too low for metals' oxides. It orders only 24 of 35 clear pairs of films rightly, and wrongly makes nitride faster than silica in dilute HF, and Ge slower than Si in H₂O₂."], "members": [{"member": "SiH₂(SiH₃)–SiH₃", "note": "Associative.", "ωB97M-V": 120.2, "PBE0-D3(BJ)": 120.3, "r²SCAN-D4": 115.5, "LC-ωPBE-D3(BJ)": 130.9, "CCSD(T)": 139.4, "ωB97M-V in C-PCM": 143.2}, {"member": "Si(SiH₃)(OH)₂–SiH₃", "note": "Associative.", "ωB97M-V": 78.7, "PBE0-D3(BJ)": 82.4, "r²SCAN-D4": 73.2, "LC-ωPBE-D3(BJ)": 99.7, "CCSD(T)": 92.5, "ωB97M-V in C-PCM": 92.1}], "agreement": {"margin": 4.0, "all methods": {"on_each_member's_sign": {"agree": 2, "disagree": 0}, "on_each_pair's_order": {"agree": 1, "disagree": 0}}, "PBE0-D3(BJ) against ωB97M-V": {"on_each_member's_sign": {"agree": 2, "disagree": 0}, "on_each_pair's_order": {"agree": 1, "disagree": 0}, "mean_difference": 1.9, "mean_absolute_difference_as_percent_of_the_mean_size": 1.9, "mean_absolute_difference_in_changes_between_members_as_percent_of_their_mean_size": 8.7}, "r²SCAN-D4 against ωB97M-V": {"on_each_member's_sign": {"agree": 2, "disagree": 0}, "on_each_pair's_order": {"agree": 1, "disagree": 0}, "mean_difference": -5.1, "mean_absolute_difference_as_percent_of_the_mean_size": 5.1, "mean_absolute_difference_in_changes_between_members_as_percent_of_their_mean_size": 1.9}, "LC-ωPBE-D3(BJ) against ωB97M-V": {"on_each_member's_sign": {"agree": 2, "disagree": 0}, "on_each_pair's_order": {"agree": 1, "disagree": 0}, "mean_difference": 15.9, "mean_absolute_difference_as_percent_of_the_mean_size": 15.9, "mean_absolute_difference_in_changes_between_members_as_percent_of_their_mean_size": 24.8}, "CCSD(T) against ωB97M-V": {"on_each_member's_sign": {"agree": 2, "disagree": 0}, "on_each_pair's_order": {"agree": 1, "disagree": 0}, "mean_difference": 16.5, "mean_absolute_difference_as_percent_of_the_mean_size": 16.6, "mean_absolute_difference_in_changes_between_members_as_percent_of_their_mean_size": 13.0}, "ωB97M-V in C-PCM against ωB97M-V": {"on_each_member's_sign": {"agree": 2, "disagree": 0}, "on_each_pair's_order": {"agree": 1, "disagree": 0}, "mean_difference": 18.2, "mean_absolute_difference_as_percent_of_the_mean_size": 18.3, "mean_absolute_difference_in_changes_between_members_as_percent_of_their_mean_size": 23.1}}}, {"quantity": "the path's highest free energy above the separate reactants at 25 °C, in kJ/mol", "methods_and_checks": ["Each cluster is a free molecule, whose name gives the bond that breaks after a dash, or as atoms 1 and 2 of its SMILES, and one step's rate isn't a film's etch rate. The functionals' values are def2-TZVPD single points by PySCF 2.15.1, in SMD water unless another continuum is named, on B3LYP-D4's structures, which a learned potential proposed, and with B3LYP-D4's vibrations. Any CCSD(T) is Psi4 1.11's DLPNO, with MP2's correction to the basis limit and ωB97M-V's solvation. The separate reactants are the cluster alone, and the etchant with its waters, each at 1 mol/L but for water, which is pure. Every method's barrier is along the path whose top is the lowest found by ωB97M-V, though it may start from a minimum beside that path, and every method's highest free energy is on that same path, which needn't be the lowest by the other methods. These calculations missed their check against measurements. ωB97M-V's barriers are 13 kJ/mol (17%) off on average for molecules in water, and order 49 of 53 clearly different pairs rightly, but its differences are about as far off as the measured ones are large. Against films' etch rates it's 27 kJ/mol (30%) off for Si, Ge and their compounds, and 44 (54%) too low for metals' oxides. It orders only 24 of 35 clear pairs of films rightly, and wrongly makes nitride faster than silica in dilute HF, and Ge slower than Si in H₂O₂."], "members": [{"member": "SiH₂(SiH₃)–SiH₃", "ωB97M-V": 120.2, "PBE0-D3(BJ)": 120.3, "r²SCAN-D4": 115.5, "LC-ωPBE-D3(BJ)": 130.9, "CCSD(T)": 139.4, "ωB97M-V in C-PCM": 143.2}, {"member": "Si(SiH₃)(OH)₂–SiH₃", "ωB97M-V": 78.7, "PBE0-D3(BJ)": 82.4, "r²SCAN-D4": 73.2, "LC-ωPBE-D3(BJ)": 99.7, "CCSD(T)": 92.5, "ωB97M-V in C-PCM": 92.1}], "agreement": {"margin": 4.0, "all methods": {"on_each_member's_sign": {"agree": 2, "disagree": 0}, "on_each_pair's_order": {"agree": 1, "disagree": 0}}, "PBE0-D3(BJ) against ωB97M-V": {"on_each_member's_sign": {"agree": 2, "disagree": 0}, "on_each_pair's_order": {"agree": 1, "disagree": 0}, "mean_difference": 1.9, "mean_absolute_difference_as_percent_of_the_mean_size": 1.9, "mean_absolute_difference_in_changes_between_members_as_percent_of_their_mean_size": 8.7}, "r²SCAN-D4 against ωB97M-V": {"on_each_member's_sign": {"agree": 2, "disagree": 0}, "on_each_pair's_order": {"agree": 1, "disagree": 0}, "mean_difference": -5.1, "mean_absolute_difference_as_percent_of_the_mean_size": 5.1, "mean_absolute_difference_in_changes_between_members_as_percent_of_their_mean_size": 1.9}, "LC-ωPBE-D3(BJ) against ωB97M-V": {"on_each_member's_sign": {"agree": 2, "disagree": 0}, "on_each_pair's_order": {"agree": 1, "disagree": 0}, "mean_difference": 15.9, "mean_absolute_difference_as_percent_of_the_mean_size": 15.9, "mean_absolute_difference_in_changes_between_members_as_percent_of_their_mean_size": 24.8}, "CCSD(T) against ωB97M-V": {"on_each_member's_sign": {"agree": 2, "disagree": 0}, "on_each_pair's_order": {"agree": 1, "disagree": 0}, "mean_difference": 16.5, "mean_absolute_difference_as_percent_of_the_mean_size": 16.6, "mean_absolute_difference_in_changes_between_members_as_percent_of_their_mean_size": 13.0}, "ωB97M-V in C-PCM against ωB97M-V": {"on_each_member's_sign": {"agree": 2, "disagree": 0}, "on_each_pair's_order": {"agree": 1, "disagree": 0}, "mean_difference": 18.2, "mean_absolute_difference_as_percent_of_the_mean_size": 18.3, "mean_absolute_difference_in_changes_between_members_as_percent_of_their_mean_size": 23.1}}}, {"quantity": "the free energy of the whole reaction with the neutral reagent, between separate molecules with no explicit water at 25 °C, in kJ/mol", "methods_and_checks": ["Each cluster is a free molecule, whose name gives the bond that breaks after a dash, or as atoms 1 and 2 of its SMILES, and one step's rate isn't a film's etch rate. The functionals' values are def2-TZVPD single points by PySCF 2.15.1, in SMD water unless another continuum is named, on B3LYP-D4's structures, which a learned potential proposed, and with B3LYP-D4's vibrations. Any CCSD(T) is Psi4 1.11's DLPNO, with MP2's correction to the basis limit and ωB97M-V's solvation. The separate reactants are the cluster alone, and the etchant with its waters, each at 1 mol/L but for water, which is pure.", "Against eight measured equilibria, ωB97M-V's net reactions are 28 kJ/mol (109%) too favourable for the four in which HF replaces a borate's OH, and 6 (47%) off on average for the rest.", "Against the NBS tables (Wagman et al., J. Phys. Chem. Ref. Data 11, Suppl. 2, 1982), ωB97M-V in SMD hydrates a lone HF 14 kJ/mol (43%) too weakly, and a water 4 kJ/mol (16%) too strongly, which by itself makes the side with HF too high."], "members": [{"member": "SiH₂(SiH₃)–SiH₃", "ωB97M-V": -104.9, "PBE0-D3(BJ)": -81.4, "r²SCAN-D4": -97.3, "LC-ωPBE-D3(BJ)": -89.7, "CCSD(T)": -98.3, "ωB97M-V in C-PCM": -106.2}, {"member": "Si(SiH₃)(OH)₂–SiH₃", "ωB97M-V": -163.4, "PBE0-D3(BJ)": -140.1, "r²SCAN-D4": -158.7, "LC-ωPBE-D3(BJ)": -147.7, "CCSD(T)": -158.3, "ωB97M-V in C-PCM": -165.0}], "agreement": {"margin": 4.0, "all methods": {"on_each_member's_sign": {"agree": 2, "disagree": 0}, "on_each_pair's_order": {"agree": 1, "disagree": 0}}, "PBE0-D3(BJ) against ωB97M-V": {"on_each_member's_sign": {"agree": 2, "disagree": 0}, "on_each_pair's_order": {"agree": 1, "disagree": 0}, "mean_difference": 23.4, "mean_absolute_difference_as_percent_of_the_mean_size": 17.4, "mean_absolute_difference_in_changes_between_members_as_percent_of_their_mean_size": 0.3}, "r²SCAN-D4 against ωB97M-V": {"on_each_member's_sign": {"agree": 2, "disagree": 0}, "on_each_pair's_order": {"agree": 1, "disagree": 0}, "mean_difference": 6.15, "mean_absolute_difference_as_percent_of_the_mean_size": 4.6, "mean_absolute_difference_in_changes_between_members_as_percent_of_their_mean_size": 5.0}, "LC-ωPBE-D3(BJ) against ωB97M-V": {"on_each_member's_sign": {"agree": 2, "disagree": 0}, "on_each_pair's_order": {"agree": 1, "disagree": 0}, "mean_difference": 15.5, "mean_absolute_difference_as_percent_of_the_mean_size": 11.5, "mean_absolute_difference_in_changes_between_members_as_percent_of_their_mean_size": 0.9}, "CCSD(T) against ωB97M-V": {"on_each_member's_sign": {"agree": 2, "disagree": 0}, "on_each_pair's_order": {"agree": 1, "disagree": 0}, "mean_difference": 5.85, "mean_absolute_difference_as_percent_of_the_mean_size": 4.4, "mean_absolute_difference_in_changes_between_members_as_percent_of_their_mean_size": 2.6}, "ωB97M-V in C-PCM against ωB97M-V": {"on_each_member's_sign": {"agree": 2, "disagree": 0}, "on_each_pair's_order": {"agree": 1, "disagree": 0}, "mean_difference": -1.45, "mean_absolute_difference_as_percent_of_the_mean_size": 1.1, "mean_absolute_difference_in_changes_between_members_as_percent_of_their_mean_size": 0.5}}}]}